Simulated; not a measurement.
{"formula": "Ta2C", "space_group": "Pbcn", "property": "electric field gradients and quadrupole couplings", "method": {"name": "r²SCAN", "program": "dft", "known_error": "In our tests on 74 crystals, 83 quadrupole couplings of various elements lay typically 10% from the measured ones, and within 25% four times in five, though small ones can be far off."}, "notes": ["The gradients are for atoms at rest. Vzz is the tensor's principal value of largest size. A coupling is the size of eQVzz/h, for the isotope's tabulated quadrupole moment Q (Stone, IAEA, INDC(NDS)-0833, 2021).", "Spin–orbit coupling is left out, which can move the gradients at and beside Ta. In our tests it moved some heavy elements' by next to nothing, and Bi's in Bi₂Se₃ by over half."], "caution": "Some of these results are doubtful; see the notes after them.", "structure": {"cell": {"a": 4.911, "b": 6.25, "c": 5.387}, "sites": [["Ta", "8d", 0.2432, 0.121, 0.0776], ["C", "4c", 0, 0.3803, 0.25]], "relaxed_in": "r²SCAN", "starting_structure": "a calculated one from the Alexandria database"}, "values": {"sites": {"Ta": {"Vzz_1e21_V_per_m2": -20.9, "asymmetry": 0.57, "Vzz_axis": "at 40° to its shortest bond (to C)", "isotope": "181Ta", "quadrupole_coupling_size_MHz": 1600, "highest_NQR_line_MHz": 331}, "C": {"Vzz_1e21_V_per_m2": -0.37, "asymmetry": 0.17}}}, "ground_state": {"method": "r²SCAN", "program": "dft", "energy_above_hull_meV_per_atom": 51, "magnetic_order": "none"}, "notes_on_the_results": {"notes": ["By Löwdin's projections, Ta's d orbitals hold 3.93 electrons, and dxy + dx²−y² − (dxz + dyz)/2 − dz² is +0.04, with z along the axis of Vzz. These counts move charge from anions to cations, so they compare only between sites with like neighbours, and to about 0.03 electron. A positive imbalance makes Vzz more positive, but uneven p orbitals, which aren't counted, often outweigh it.", "At C, a coarser mesh of k-points may change the gradient by up to a quarter, or by 0.04 × 10²¹ V/m² where it is small.", "The remaining notes are on the crystal's structure and ground state.", "The crystal lies 51 meV per atom above another structure of this formula, a measured one (COD 8101059) in space group P-3m1."]}, "run_times": {"this_property": ["r²SCAN single point with electric field gradients (12 atoms, 1,100 k-points): 9 s on 16 vCPUs (AMD EPYC).", "r²SCAN single point with electric field gradients (12 atoms, 500 k-points): 19 s on 4 vCPUs (AMD EPYC).", "r²SCAN single point (12 atoms, 500 k-points): 25 s on 4 vCPUs (AMD EPYC).", "Together these used 5.3 vCPU-minutes."]}}